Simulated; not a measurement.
{"formula": "MgGeBr4", "space_group": "R-3m", "property": "refractive index and optical absorption", "method": {"name": "r²SCAN+rVV10 by independent particles, moved to HSE06's gap, without excitons, local fields, phonons or spin–orbit coupling", "program": "dft", "known_error": "In our tests on 54 crystals with direct gaps over 1.2 eV, it missed the refractive index measured below the gap by 3% on average, while Abbe numbers were about a quarter too high, and absorption near the edge was often only half the measured."}, "notes": ["Local fields would lower the index and the absorption most for light polarised perpendicular to its layers. In our tests on four layered semiconductors, that index less the one within the layers was 0.2 to 0.6 too high, so a large birefringence may be half the real one, and a small one many times too small or of the wrong sign.", "The onsets share the error of HSE06's gap. In our tests on 31 oxides and halides of Zn, Cd, Ga, In, Ge, Sn or Sb, HSE06's gap was nearly always narrower than the measured one, by 0.55 eV on average.", "Coordinates of k are in the reciprocal axes of the conventional cell.", "The remaining notes are on the crystal's structure and ground state.", "The gap of a halide in r²SCAN+rVV10 is typically 25 to 35% too narrow, by our tests."], "values": {"refractive_index_at_long_wavelengths": 2.17, "electronic_permittivity": 4.7, "refractive_index_at_589_nm": 2.27, "refractive_index_at_589_nm_by_polarisation": {"across c": 2.29, "along c": 2.23}, "birefringence_at_long_wavelengths": 0.048, "birefringence_at_589_nm": 0.065, "abbe_number": 15, "onset_of_direct_absorption_at_1_per_μm_eV": 3.47, "onset_above_band_gap_eV": 0.29, "onset_of_direct_absorption_at_10_per_μm_eV": 3.82, "direct_absorption_at_589_nm_per_μm": 0, "efficiency_of_an_ideal_solar_cell_0.5_μm_thick_by_direct_absorption_percent": 1.3}, "structure": {"cell": {"a": 3.899, "c": 37.992}, "sites": [["Mg", "3a", 0, 0, 0], ["Ge", "3b", 0, 0, 0.5], ["Br", "6c", 0, 0, 0.2103], ["Br", "6c", 0, 0, 0.3721]], "relaxed_in": "r²SCAN+rVV10", "starting_structure": "a calculated one, made by putting other elements into a structure from the Materials Project or the Crystallography Open Database and relaxing it with the learned potential PET-OMat"}, "ground_state": {"method": "r²SCAN+rVV10", "program": "dft", "energy_above_hull_meV_per_atom": 13, "magnetic_order": "none"}, "notes_on_the_results": {"notes": ["Every transition is moved up by 0.49 eV, which makes the least direct gap 3.37 eV, as in HSE06. The band gap in HSE06 is 3.17 eV, and without phonons nothing is absorbed between the two.", "The transition across r²SCAN+rVV10's least direct gap, at the zone-boundary point k = (0, 0, 1.5), is weak: its Kane energy 2|p|²/m is 0.88 eV, as a mean over polarisations (0.00 across c and 2.6 along c). The first transition at that point whose mean Kane energy is 1 eV or more lies 1.05 eV higher.", "Some polarisation reaches 1 per μm at 3.38 eV, and at 3.68 eV all of them do, a spread of 0.30 eV. By axis, it is first reached at 3.68 eV across c and 3.38 eV along c.", "Up to 10 eV, the mean ε₂, smoothed by 0.1 eV, has peaks of 5.5 at 4.8 eV, 9.1 at 5.6 eV, 7.4 at 6.6 eV and 4.4 at 8.5 eV.", "Sunlight (AM1.5G) offers 1.1 mA/cm² above the band gap of 3.17 eV, of which a film 500 nm thick on a mirror, with no reflection at its front, absorbs 0.5 by direct transitions. With only the radiative loss of a perfect absorber with that gap, a film's efficiency would be 1.3%."]}, "run_times": {"this_property": ["HSE06 single point with band energies (6 atoms, 64 k-points, bands at 3 k-points): 9 s on 16 vCPUs (AMD EPYC).", "r²SCAN+rVV10 single point with independent-particle optics (6 atoms, 98 k-points, 57 bands, k·p interpolation between the k-points): 24 s on 4 vCPUs (Intel Xeon).", "r²SCAN+rVV10 single point with independent-particle optics (6 atoms, 98 k-points, 1 k-point for the optics, 14 empty bands): 15 s on 4 vCPUs (Intel Xeon).", "Together these used 5.0 vCPU-minutes."]}}